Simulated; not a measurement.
{"film": "amorphous CaMgSi₂O₆", "gas": "Ar", "method": "Plane-wave PAW DFT in VASP 6.6.1, at Γ, in fixed periodic cells with one neutral molecule or atom of the gas. The learned potential PET-MAD-S 1.6, with D3, proposed the sites and paths, and chose the optimiser's steps. Any structure here was then relaxed on r²SCAN+rVV10's own forces, with a cutoff of 400 eV and VASP's standard PAW datasets for most non-metals. Those settings also gave the vibrations, and leave multiple bonds such as N₂'s about 1% too long. Energies are single points at those structures, with more accurate datasets and a cutoff of 600 eV, in r²SCAN+rVV10, rev-vdW-DF2, PBE0-D3(BJ) and r²SCAN. The last lacks long-range dispersion, and any of them may prefer another site or path than the first's. Spin is assumed to be absent. Energies have no zero-point or thermal term, unless they say so.", "cells": "The film is modelled by 6 periodic cells, with no surface, which were chosen from 8 for a low energy, a wide gap and few dangling bonds. First the learned potential PET-MAD-S 1.6 quenched them from the melt at a median of about 70 K/ps, with springs to keep hot anions from pairing. r²SCAN, in an earlier build of our DFT code, then aged each by keeping whichever of over 100 local disturbances lowered it, and r²SCAN+rVV10 relaxed it to zero stress. This case tried 5 of them, with their atoms relaxed again in VASP.", "check_against_measurements": "This case has no verdict of its own. r²SCAN+rVV10's medians, with zero-point energy, were compared with measurements by marks that were set beforehand. For He, Ne, H₂, O₂, Ar and N₂ in plain, melt-quenched amorphous SiO₂ they're 0.07 eV from silica glass's heats of solution on average, and five bind too strongly. That passes the mark of 0.1 eV, but is 64% of their mean size, so it shows little more than that they're small. SiO₂ of ordinary density that was built by bond switching does the same.", "known_errors": "These are in r²SCAN+rVV10, with percentages of the values' mean size. A case's cells scatter by 0.12 eV (33%) on average, as a standard deviation, so a median of five is itself rough. In cells of 22 films, nearly all of light elements, eight k-points, relaxing at the final settings, or single points in a second code (our DFT code) each moved the value by at most 0.006 eV (under 2%) on average, as did eight copies of the cell with one molecule, in the learned potential. A harder search from another seed found a site more than 0.05 eV lower in 1 of 30 cells, by 0.38 eV (57% of that one).", "film_alone": {"atoms_in_a_cell": {"Ca": 11, "Mg": 11, "O": 66, "Si": 22}, "density_g_per_cm3": 2.78, "median_gap_at_Γ_eV": {"r²SCAN+rVV10": 4.52, "rev-vdW-DF2": 3.96, "PBE0-D3(BJ)": 6.47, "r²SCAN": 4.63}}, "definitions": "A cell's energy of solution is that of moving one molecule or atom from the vacuum to the lowest site found in that cell, and is negative where it binds. The gas has to stay whole, with no new covalent bond, though it may bind to a metal's ion, and H₂O, NH₃, HF and H₂ to any cation. The potential relaxed it from dozens of starts in each cell, and r²SCAN+rVV10 from the lowest few of those. A real film also has rare sites that cells so small lack, which could hold the first of a gas more tightly. The gas's vibrations are harmonic, with the film held. One whose force constant is negative or under 0.05 eV/Å² is listed as soft, and is raised to that wherever it's used. The film's strain energy is that of its atoms as they stand, with the gas taken away, minus the relaxed film's. Two of the film's atoms count as bonded up to 0.33 Å beyond their covalent radii's sum, but not a metal to a metal, Si or Ge, nor two cations that only share an edge. A bond is listed as broken or made only if their distance also changes by more than 0.5 Å.", "cells_with_a_value": 5, "median_energy_of_solution_eV": {"r²SCAN+rVV10": 0.65, "rev-vdW-DF2": 0.78, "PBE0-D3(BJ)": 0.67, "r²SCAN": 0.92}, "methods_with_dispersion_agree": {"on_the_sign": true, "spread_eV": 0.13, "as_a_percent_of_r²SCAN+rVV10's": 20}, "r²SCAN+rVV10's_median_with_the_gas's_zero-point_energy_eV": 0.68, "by_cell": {"cell 1": {"energy_above_the_free_gas_eV": {"r²SCAN+rVV10": 0.65, "rev-vdW-DF2": 0.81, "PBE0-D3(BJ)": 0.67, "r²SCAN": 0.92}, "r²SCAN+rVV10": {"zero-point_energy_above_the_free_gas's_eV": 0.03, "gas's_wavenumbers_per_cm": [110, 170, 190], "nearest_contacts_Å": "Ar···O 2.70, Ar···Ca 2.74, Ar···O 2.78, Ar···O 2.84, Ar···O 2.96, Ar···O 2.98", "gas's_Bader_charge": -0.01, "from_its_centre_to_the_untouched_film's_nearest_atom_Å": 2.42, "film's_largest_move_Å": "O 0.49", "film's_strain_energy_eV": 0.33, "film's_bonds_changed": "none", "film's_atoms_within_4_Å_of_that_centre": "O 0.77 1.04 -2.37; Ca 0.85 -2.20 1.38; O -1.35 1.25 2.09; O 0.11 -2.79 -0.52; O 2.23 1.61 1.09; O -2.14 -0.25 -2.05; O -2.46 1.75 -0.19; O 1.27 -0.36 2.81; O 2.09 -1.32 -2.02; Si -2.78 1.23 1.37; Si 1.46 -0.22 -3.01; Ca -0.06 3.09 1.57; Si 2.05 1.06 2.66; Mg -0.67 0.05 3.46; Si -2.86 1.20 -1.68; O -0.81 -1.93 3.17; O 0.06 3.80 -0.62; Mg -0.73 1.46 -3.56; O -3.71 -0.07 1.30; Si -0.67 -3.56 -1.61"}}, "cell 2": {"energy_above_the_free_gas_eV": {"r²SCAN+rVV10": 0.73, "rev-vdW-DF2": 0.9, "PBE0-D3(BJ)": 0.84, "r²SCAN": 1.02}, "r²SCAN+rVV10": {"zero-point_energy_above_the_free_gas's_eV": 0.03, "gas's_wavenumbers_per_cm": [90, 130, 230], "nearest_contacts_Å": "Ar···O 2.68, Ar···Ca 2.69, Ar···O 2.91, Ar···Mg 2.95, Ar···O 2.95, Ar···O 3.02", "gas's_Bader_charge": -0.02, "from_its_centre_to_the_untouched_film's_nearest_atom_Å": 1.71, "film's_largest_move_Å": "O 2.11", "film's_strain_energy_eV": 0.48, "part_of_that_which_stays_once_the_film_is_relaxed_without_the_gas_eV": 0.04, "film's_bonds_changed": {"broken": {"Ca–O": 3, "Mg–O": 3, "Si–O": 1}, "made": {"Ca–O": 3, "Mg–O": 4, "Si–O": 1}}, "film's_atoms_within_4_Å_of_that_centre": "O 0.24 0.46 -2.63; Ca -0.34 -1.61 2.13; O -1.87 0.35 2.20; Mg 0.84 2.75 0.62; O 1.84 1.55 1.71; O 2.41 -0.85 -1.61; O -2.25 -2.03 0.13; Ca -1.96 -0.66 -2.22; O 1.78 -0.97 2.41; O 0.78 2.77 -1.37; Si -0.07 2.09 -2.58; O -1.65 2.01 -2.07; Si 1.84 0.03 -2.82; O -1.05 2.96 1.38; O -0.12 -3.41 0.65; Si -1.97 2.00 2.36; Si 2.13 0.55 2.96; Ca 3.54 -1.13 0.58; O -0.60 -2.25 -2.98; Si -1.68 -3.53 0.15; O 2.55 -3.00 0.08"}}, "cell 3": {"energy_above_the_free_gas_eV": {"r²SCAN+rVV10": 0.65, "rev-vdW-DF2": 0.78, "PBE0-D3(BJ)": 0.76, "r²SCAN": 0.93}, "r²SCAN+rVV10": {"zero-point_energy_above_the_free_gas's_eV": 0.03, "gas's_wavenumbers_per_cm": [130, 170, 200], "nearest_contacts_Å": "Ar···Ca 2.78, Ar···O 2.81, Ar···O 2.81, Ar···O 2.83, Ar···O 2.91, Ar···O 2.91", "gas's_Bader_charge": -0.02, "from_its_centre_to_the_untouched_film's_nearest_atom_Å": 2.65, "film's_largest_move_Å": "O 0.19", "film's_strain_energy_eV": 0.18, "film's_bonds_changed": "none", "film's_atoms_within_4_Å_of_that_centre": "Ca -0.85 2.62 -0.36; O 1.82 2.14 -0.10; O -2.47 1.22 0.55; O -1.82 -2.17 -0.09; O 0.82 -1.68 2.23; O 2.28 -1.42 -1.13; O -0.20 -1.90 -2.20; O 2.00 0.80 2.17; Si 1.31 -1.36 -2.42; O 1.09 0.21 -2.92; Si 1.08 -0.29 3.01; Mg -3.17 -0.69 0.07; Si 1.65 2.33 1.55; O 0.15 2.80 1.76; O -1.22 1.98 -2.49; Si -1.45 -2.71 -1.54; Ca -1.39 -2.49 2.05; O -2.72 -0.57 2.34; O -0.17 0.46 3.65; Ca 2.30 -2.78 0.80; Si -3.09 0.98 2.04"}}, "cell 4": {"energy_above_the_free_gas_eV": {"r²SCAN+rVV10": 0.28, "rev-vdW-DF2": 0.43, "PBE0-D3(BJ)": 0.34, "r²SCAN": 0.55}, "r²SCAN+rVV10": {"zero-point_energy_above_the_free_gas's_eV": 0.03, "gas's_wavenumbers_per_cm": [100, 120, 180], "nearest_contacts_Å": "Ar···O 2.83, Ar···O 2.85, Ar···O 2.92, Ar···Mg 2.94, Ar···O 3.02, Ar···O 3.06", "gas's_Bader_charge": -0.02, "from_its_centre_to_the_untouched_film's_nearest_atom_Å": 2.59, "film's_largest_move_Å": "O 0.25", "film's_strain_energy_eV": 0.14, "film's_bonds_changed": "none", "film's_atoms_within_4_Å_of_that_centre": "O 2.31 0.09 -1.64; O -1.93 -1.87 0.94; O 1.16 1.17 2.40; Mg -2.21 -0.08 1.93; O -2.12 1.40 -1.63; O 2.17 -2.15 0.05; O -2.26 1.83 1.12; O 0.80 2.52 -1.71; Si 3.02 -0.91 -0.57; Si -2.94 1.38 -0.27; Si 1.76 1.45 -2.42; O -2.27 -1.79 -1.76; Si -2.94 -1.67 -0.30; Si 0.67 -0.02 3.34; O -0.89 -0.26 3.30; O 3.37 -0.04 0.80; O -3.47 -0.13 0.15; O 1.41 -1.42 2.87; O 0.97 0.60 -3.60; O 0.80 3.49 1.28; Mg -1.11 2.96 -2.15; Si 1.79 2.67 2.22"}}, "cell 5": {"energy_above_the_free_gas_eV": {"r²SCAN+rVV10": -0.19, "rev-vdW-DF2": -0.08, "PBE0-D3(BJ)": -0.13, "r²SCAN": 0.05}, "r²SCAN+rVV10": {"zero-point_energy_above_the_free_gas's_eV": 0.02, "gas's_wavenumbers_per_cm": [60, 70, 130], "nearest_contacts_Å": "Ar···O 2.93, Ar···O 3.07, Ar···O 3.10, Ar···O 3.13, Ar···Mg 3.15, Ar···O 3.35", "gas's_Bader_charge": -0.02, "from_its_centre_to_the_untouched_film's_nearest_atom_Å": 2.84, "film's_largest_move_Å": "O 0.11", "film's_strain_energy_eV": 0.02, "film's_bonds_changed": "none", "film's_atoms_within_4_Å_of_that_centre": "O 0.24 -2.34 1.74; O -2.09 1.28 -1.85; O 0.32 2.25 -2.11; O 0.26 2.08 2.32; Mg 2.81 -0.18 1.39; O -0.64 -3.23 -0.58; Si -0.88 1.51 -2.91; O 2.72 1.36 -1.52; O 3.31 -0.90 -0.27; O -1.83 0.62 2.90; O -0.39 0.09 -3.51; Ca -3.20 -0.35 1.57; O 1.82 -0.72 3.04; O 2.76 1.69 1.66; O -3.31 1.75 0.56; Si -0.17 -3.70 0.92; O -2.99 -2.38 0.27; Si 3.47 -0.14 -1.64; Si -2.22 -3.05 -0.99; Si 1.38 -2.25 2.89; Si -3.22 2.02 -1.00; Si 1.91 2.42 -2.50; Si -1.07 1.98 3.29"}}}, "run_times": ["r²SCAN+rVV10 relaxation and vibrations of the free gas, in VASP (1 atoms): 98 s on 16 vCPUs (Intel Xeon).", "single points in r²SCAN+rVV10, then rev-vdW-DF2, then r²SCAN, then PBE0-D3(BJ), in VASP, 16 runs (1 to 111 atoms): 177 to 2,428 s each on 16 vCPUs (AMD EPYC, Intel Xeon).", "r²SCAN+rVV10 relaxation of the film alone, in VASP, 12 runs (110 atoms): 193 to 1,477 s each on 16 vCPUs (AMD EPYC, Intel Xeon).", "the search for sites and paths with the learned potential PET-MAD-S 1.6, 5 runs (111 atoms): 3,829 to 8,879 s each on 16 vCPUs (AMD EPYC, Intel Xeon).", "r²SCAN+rVV10 relaxation of the gas at a site, in VASP, 15 runs (111 atoms): 211 to 683 s each on 16 vCPUs (AMD EPYC, Intel Xeon).", "r²SCAN+rVV10 search for the saddle at a top, in VASP, 43 runs (111 atoms): 404 to 3,731 s each on 16 vCPUs (AMD EPYC, Intel Xeon).", "r²SCAN+rVV10 relaxations from both sides of the highest top, in VASP, 5 runs (111 atoms): 1,040 to 3,566 s each on 16 vCPUs (AMD EPYC, Intel Xeon).", "single points in r²SCAN+rVV10, in VASP, 10 runs (110 atoms): 271 to 445 s each on 16 vCPUs (AMD EPYC, Intel Xeon).", "r²SCAN+rVV10 vibrations of the gas in the held film, in VASP, 10 runs (111 atoms): 386 to 819 s each on 16 vCPUs (AMD EPYC, Intel Xeon).", "r²SCAN+rVV10 second search for a saddle, with the electrons converged to 1e-7 eV, in VASP, 4 runs (111 atoms): 977 to 1,442 s each on 16 vCPUs (AMD EPYC, Intel Xeon)."]}